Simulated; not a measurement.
{"formula": "Mg6Ag10Ga", "space_group": "P-31m", "property": "orbital make-up of the electronic states", "method": {"name": "r²SCAN, with Löwdin's projections of the states", "program": "our DFT code", "known_error": "In our tests on 61 crystals, our DFT code and VASP agreed within 0.05 eV on a centre and 1 point on a share nine times in ten, but another choice of orbitals often changes a share by 10 to 60% of itself, and typically moves a centre by 0.1 eV, or by 0.3 for an early metal's d and 0.7 for a metal's p."}, "notes": ["Our DFT code projects the states on free atoms' orbitals, made orthogonal by Löwdin's method, and our own script averages over energy, so counts and shares are approximate.", "A shell's centre is the mean energy of the middle 80% of its filled states, over all its element's atoms, and its marks are the means around their 10% and 90% points. Its count includes its share of the bonds, so a formally empty shell has one too.", "Energies are from the Fermi level, and states are counted down to −12 eV, or −17 for Ga 4s and Ga 4p. A shell may have gaps between its marks, so its centre is a mean and needn't be a level. Weight in a distant band can pull a mark far out, and the centre too.", "Densities of states are of both spins, and are converged to about 5%, except beside narrow peaks and in dips. Those at the Fermi level are averaged over about 0.1 eV, so beside a steep edge they take in its tail."], "caution": "Some of these results are doubtful; see the notes after them.", "values": {"filled_shells": {"Ag 4d": {"electrons_per_atom": 9.9, "centre_eV": -5.13, "lower_mark_eV": -6.1, "upper_mark_eV": -4.1}, "Ga 4s": {"electrons_per_atom": 1.7, "centre_eV": -5.91, "lower_mark_eV": -8.0, "upper_mark_eV": -1.8}, "Ga 4p": {"electrons_per_atom": 3.2, "centre_eV": -2.36, "lower_mark_eV": -5.8, "upper_mark_eV": -0.3}}, "states_at_the_fermi_level_per_eV_per_atom": 0.31, "mean_states_per_eV_per_atom_in_ranges_from_the_fermi_level": {"−1.5 to 0 eV": 0.31, "−0.3 to 0 eV": 0.34, "0 to 0.3 eV": 0.27, "0 to 1.5 eV": 0.24}, "shares_at_the_fermi_level_percent": {"Ga 4p": 16, "Ag 4d": 7, "Ga 4s": 1, "the rest": 76}, "states_at_the_fermi_level_per_eV_per_atom_of_its_element": {"Ag 4d": 0.037, "Ga 4s": 0.067, "Ga 4p": 0.83}}, "structure": {"cell": {"a": 7.936, "c": 5.647}, "sites": [["Mg", "6k", 0.3521, 0, 0.1815], ["Ag", "2c", "1/3", "2/3", 0], ["Ag", "2d", "1/3", "2/3", 0.5], ["Ag", "6k", 0.2985, 0, 0.6684], ["Ga", "1a", 0, 0, 0]], "relaxed_in": "r²SCAN", "starting_structure": "a calculated one from the Alexandria database"}, "ground_state": {"method": "r²SCAN", "program": "our DFT code", "energy_above_hull_meV_per_atom": 72, "magnetic_order": "none"}, "notes_on_the_results": {"notes": ["Within 1.5 eV of the Fermi level the density of states, per eV and atom and averaged over about 0.1 eV, is highest (0.35) at −0.65 eV. Within 1.5 eV of the Fermi level it is lowest (0.18) at +1.15 eV.", "The rest of the states lies in shells that aren't named, such as most elements' outer s, or in no orbital, as between the atoms. At the Fermi level it is so large that the named shells are a poor description. Most metals' empty p shells aren't projected on, so their neighbours' counts and shares take in part of that weight."]}, "run_times": {"this_property": ["Our DFT code, r²SCAN single point with density of states (17 atoms, 175 k-points, 1,200-point k-mesh for the density of states): 59 s on 16 vCPUs (Intel Xeon)."]}}